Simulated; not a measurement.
{"reaction": "[Al(H₂O)₆]³⁺ + C₂H₄NO₂⁻ ⇌ [Al(C₂H₄NO₂)(H₂O)₄]²⁺ + 2 H₂O", "what": "Binding of C₂H₄NO₂⁻, to give Al(III) with 1 × glycinate, at a net charge of +2", "ligand": {"name": "glycinate", "as_a_neutral_molecule": "C₂H₅NO₂", "SMILES_without_its_movable_protons,_and_with_its_donors_numbered": "[NH2:1]CC([O-:2])=[O:3]"}, "about": "An equilibrium in water at 25 °C and infinite dilution, of the sort that decides what wet etches, cleans and polishes dissolve and keep in solution. A complex here has one central atom, and is given in its lowest form found, with whatever number of bound waters that has. Ions and ligands are crossed to fill series, so many of these species would really precipitate, polymerise or react further, or form too slowly to be seen, and none of that is considered.", "series": ["Binding of C₂H₄NO₂⁻, to give M(III) with 1 × glycinate, at a net charge of +2", "Binding of L, with a charge of −1, to give Al(III) with 1 × L, at a net charge of +2", "Binding of C₂H₄NO₂⁻, to give Al(III) with n × glycinate, at a net charge of +3 − n"], "method": {"solvent": "There are two models of the water, both inside a continuum. The fuller one gives each solute 12 explicit outer waters, beyond any that are bound to its centre. The other has no outer waters. The continuum has no hydrogen bonds, and hydrates small or highly charged ions too weakly, so without outer waters a reaction that neutralises charge is often too favourable by many powers of ten.", "structures": "The learned potential OrbMol-v2, with a cheap continuum and corrections from DFT, searched the number of bound waters, the donors, the protons' places, the shape and the conformation. The lowest forms were then relaxed in B3LYP-D4 by PySCF, in C-PCM water with SMD's radii, with def2-SVP on H to F, def2-TZVP on heavier atoms (less the main groups' f functions), and diffuse functions on N, chalcogens and halogens. They were ranked by their free energy in ωB97M-V, the main method, less 8 kJ/mol for each bound water, which is our estimate of its gain from outer waters. The lowest was given outer waters, as were any close second and any likely form with one or two more bound waters, which may last only among outer ones. The lowest of those was then taken, by that method and the potential's vibrations, or by DFT's own where those were in doubt. It's used in every method. The model with no outer waters uses the form from which that cluster was begun, which needn't be its own lowest. Except under its clusters, a species is described below as it is with no outer waters.", "outer_waters": "The learned potential searched about 250 arrangements of the outer waters on that form, and B3LYP-D4 relaxed the whole of the likeliest cluster in which the solute keeps its protons and ligands. Its vibrations are from one-sided differences of DFT's forces, less the potential's estimate of their anharmonic error. A solute X has the chemical potential of X(H₂O)₁₂, less that of (H₂O)₁₂ at a twelfth of the liquid's concentration. One minimum so stands for the liquid's many arrangements. Bound waters may come off as it relaxes, which leaves more than 12 outer ones, and those further ones are subtracted at water's own chemical potential. The solute's conformation isn't searched again among the waters, so it may keep an inner hydrogen bond that they would really open. A free ligand, or an ion with only water's ligands, usually has the mean of two or three independent searches. Any CCSD(T) value with outer waters is ωB97M-V's, plus what CCSD(T) changes in the reaction without them, in which each proton is for this counted as H₃O⁺ less H₂O. There is none if a species has another form among the waters.", "free_energies": "All methods share the terms for nuclear motion: a rigid rotor with B3LYP-D4's unscaled harmonic vibrations, from differences of its forces, with Grimme's free-rotor entropy for modes under about 100 cm⁻¹. Small imaginary wavenumbers, which waters' nearly free turns often give, count as real. The terms include the spin's multiplicity and the symmetry number, which for a complex and its clusters is that of its donors on the nearest ideal polyhedron, halved if it's chiral and its ligand isn't. A linear complex has the whole molecule's, if that is larger. Other forms, conformers and orbital degeneracy aren't counted. Solutes are at 1 mol/L, and water is the pure liquid.", "energies": "Final energies are single points by PySCF, in the def2-TZVPD basis with density fitting, in SMD's continuum of water at 25 °C, with SMD18's radii for Br and I and at least 2 Å for each metal. Elements past Kr have def2's scalar-relativistic core potentials, and there is no other relativity, no spin–orbit coupling and no counterpoise correction. The second continuum is C-PCM, with 1.2 times the van der Waals radii (1.32 Å for H, and at least 2.4 Å for metals) and no surface tensions. The values in a vacuum are on the same structures. There most ions with two or more negative charges don't bind their last electrons, which only the basis holds in. CCSD(T) is a composite estimate of its basis limit in a vacuum, with ωB97M-V's solvation energy added: Hartree–Fock in quadruple zeta, MP2's correlation extrapolated from triple and quadruple zeta (both by PySCF), and Psi4's DLPNO-CCSD(T) less its local MP2 in triple zeta, with its normal cut-offs, but for a tight one on pairs and looser ones on triples. The bases are jun-cc-pV(n+d)Z for H, B to F and Al to Cl, cc-pwCVnZ for the d block, and aug-cc-pwCVnZ less its highest diffuse shell for the heavier p block, with core potentials from Cu on. The d block's outer cores and the heavier p block's d shells are correlated, and other cores are frozen. On 14 small reactions of ours, the local approximation was 0.014 eV (0.6% of their mean size) from canonical CCSD(T) on average, and at most 0.04 eV (3%), and bound every complex a little too weakly.", "water": "With outer waters, a water molecule's chemical potential is the step from (H₂O)₁₂ to (H₂O)₁₃, by the means of about 16 searches of each. Without them, it's that of one molecule in the continuum, at 55.34 mol/L.", "properties": "Charges, spins and Wiberg's bond orders are of ωB97M-V's orbitals in SMD, in intrinsic atomic orbitals that are built on the free atoms' Hartree–Fock orbitals. The frontier levels are that calculation's too, where the lowest empty one is often a diffuse state, and the dipole is about the centre of mass.", "tests": "Of 464 species that were searched again with twice the starts, 13 came out over 14 kJ/mol lower with outer waters, which is 2.5 powers of ten in a constant, and 13 as much higher. The largest fall was 25 kJ/mol. Of 925 searches of outer waters on ions that had several, 1 ended over 25 kJ/mol above their middle one, or the lower of two. Such a stray is left out, but wouldn't be noticed in a complex with a ligand, which nearly always has only one. In 189 reactions with no outer waters, ωB97M-V/def2-QZVPPD was 2.9 kJ/mol from the main method on average (4.2% of their free energies' mean size). In 189 reactions with no outer waters, ωB97M-V by Psi4 was 0.9 kJ/mol from the main method on average (1.3% of their free energies' mean size).", "runs": "The runs below include those on rival forms, whose warnings needn't apply to the forms that are used."}, "results": [{"model": "with 12 outer waters", "equation": "[Al(H₂O)₆]³⁺ + C₂H₄NO₂⁻ ⇌ [Al(C₂H₄NO₂)(H₂O)₄]²⁺ + 2 H₂O", "known_error": "Against 553 binding constants that were measured, or follow from measured constants, ωB97M-V's values with 12 outer waters were 2.5 powers of ten off on average (50% of their mean size), with a mean error of +1.8. The other methods' average misses were: PBE0-D3(BJ) 3.3, r²SCAN-D4 2.9, CCSD(T) 2.5 (on 131). Between like-charged cases that differ only in the ion or the ligand, the 2741 changes were off by 67% of their measured mean size, and 92% of the 1754 of a power of ten or more had the right sign. Within one oxidation state, the 2708 changes were off by 67% of their measured mean size, and 92% of the 1736 of a power of ten or more had the right sign. The check of ωB97M-V, whose marks were 2 powers of ten, 50% and 85%, was missed. For the 172 with a ligand that we class, like this one, as binding by two donors, the mean error was +2.3, with a standard deviation of 1.8. For the 51 with this case's charges, the mean error was +0.3, with a standard deviation of 2.1. For the 10 with this ion, the mean error was +3.8, with a standard deviation of 4.7. For the 20 with this ligand, the mean error was +0.5, with a standard deviation of 1.9.", "scatter": "Independent searches of one solute's outer waters scatter by about 6 kJ/mol, which here is a standard deviation of about 1.3 in the value.", "log₁₀ K of binding": {"ωB97M-V": 8.1, "PBE0-D3(BJ)": 9.1, "r²SCAN-D4": 7.5, "CCSD(T)": 9.0}, "agreement": "The 4 methods agree in sign, and span 1.6, or 20% of ωB97M-V's value. They share the structures and the model of the water, whose errors aren't in that spread."}, {"model": "with no outer waters", "equation": "[Al(H₂O)₆]³⁺ + C₂H₄NO₂⁻ ⇌ [Al(C₂H₄NO₂)(H₂O)₄]²⁺ + 2 H₂O", "known_error": "Against 553 binding constants that were measured, or follow from measured constants, ωB97M-V's values with no outer waters were 9.3 powers of ten off on average (185% of their mean size), with a mean error of +9.3. The other methods' average misses were: PBE0-D3(BJ) 10.0, r²SCAN-D4 10.1, LC-ωPBE-D3(BJ) 10.4, CCSD(T) 9.1 (on 188). Between like-charged cases that differ only in the ion or the ligand, the 2741 changes were off by 121% of their measured mean size, and 93% of the 1754 of a power of ten or more had the right sign. Within one oxidation state, the 2708 changes were off by 120% of their measured mean size, and 93% of the 1736 of a power of ten or more had the right sign. The check of ωB97M-V, whose marks were 2 powers of ten, 50% and 85%, was missed. For the 172 with a ligand that we class, like this one, as binding by two donors, the mean error was +9.8, with a standard deviation of 4.6. For the 51 with this case's charges, the mean error was +10.5, with a standard deviation of 5.4. For the 10 with this ion, the mean error was +20.4, with a standard deviation of 11.9. For the 20 with this ligand, the mean error was +7.0, with a standard deviation of 3.0.", "log₁₀ K of binding": {"ωB97M-V": 19.6, "PBE0-D3(BJ)": 20.4, "r²SCAN-D4": 19.1, "LC-ωPBE-D3(BJ)": 21.1, "CCSD(T)": 20.5}, "agreement": "The 5 methods agree in sign, and span 2.0, or 10% of ωB97M-V's value. They share the structures and the model of the water, whose errors aren't in that spread.", "in_another_continuum": {"ωB97M-V in C-PCM": 27.4}}], "free_energy's_parts_kJ_per_mol": {"ωB97M-V energy in a vacuum": -1257.9, "ωB97M-V SMD solvation": 1159.7, "B3LYP-D4 nuclear motion, with spin and symmetry": -13.4, "total with no outer waters": -111.6, "ωB97M-V change to the model with outer waters": 65.5, "total with 12 outer waters": -46.2}, "species": [{"species": "[Al(H₂O)₆]³⁺", "spin": "singlet", "coordination_number": 6, "shape": "octahedral", "bonds_to_the_centre": [{"donor": "H₂O", "B3LYP-D4_lengths_Å": [1.901, 1.901, 1.902, 1.902, 1.902, 1.903], "ωB97M-V_bond_orders": [0.38, 0.38, 0.38, 0.38, 0.37, 0.38]}], "ωB97M-V_charges_e": {"Al": 1.6, "H₂O, on average": 0.23}, "most_positive_proton": {"on": "O", "ωB97M-V_charge_e": 0.462, "B3LYP-D4_bond_length_Å": 0.973}, "ωB97M-V_levels_eV": {"highest filled": -13.354, "lowest empty": 0.156}, "ωB97M-V_dipole_D": 2.11, "ωB97M-V_SMD_solvation_energy_kJ_per_mol": -1971.8, "CCSD_T1_diagnostic": 0.008, "B3LYP-D4_zero_point_energy_kJ_per_mol": 400.5, "B3LYP-D4_symmetric_stretch_of_the_bonds_to_the_centre_cm⁻¹": 475, "symmetry_number": 24, "searched": {"relaxations by the learned potential": 264, "constitutions ranked by DFT": 7, "forms that DFT began to relax": 2}, "its_clusters_with_outer_waters": [{"hydrogen_bonds_given_to_the_outer_waters": 12, "hydrogen_bonds_taken_from_them": 1, "ωB97M-V_charge_on_them_e": 1.05, "B3LYP-D4_bonds_to_the_centre_Å": {"H₂O": [1.897, 1.899, 1.904, 1.906, 1.91, 1.936]}, "ωB97M-V_chemical_potential_less_that_with_no_outer_waters_kJ_per_mol": -100.9}, {"hydrogen_bonds_given_to_the_outer_waters": 12, "hydrogen_bonds_taken_from_them": 1, "ωB97M-V_charge_on_them_e": 1.06, "B3LYP-D4_bonds_to_the_centre_Å": {"H₂O": [1.897, 1.903, 1.908, 1.912, 1.913, 1.917]}, "ωB97M-V_chemical_potential_less_that_with_no_outer_waters_kJ_per_mol": -102.1}, {"hydrogen_bonds_given_to_the_outer_waters": 12, "hydrogen_bonds_taken_from_them": 1, "ωB97M-V_charge_on_them_e": 1.04, "B3LYP-D4_bonds_to_the_centre_Å": {"H₂O": [1.903, 1.906, 1.907, 1.907, 1.916, 1.925]}, "ωB97M-V_chemical_potential_less_that_with_no_outer_waters_kJ_per_mol": -100.4}]}, {"species": "C₂H₄NO₂⁻", "spin": "singlet", "most_positive_proton": {"on": "N", "ωB97M-V_charge_e": 0.298, "B3LYP-D4_bond_length_Å": 1.021}, "ωB97M-V_most_negative_donor's_charge_e": -0.8, "ωB97M-V_levels_eV": {"highest filled": -9.152, "lowest empty": 1.204}, "ωB97M-V_dipole_D": 8.14, "ωB97M-V_SMD_solvation_energy_kJ_per_mol": -314.9, "CCSD_T1_diagnostic": 0.0159, "B3LYP-D4_zero_point_energy_kJ_per_mol": 174.2, "symmetry_number": 1, "searched": {"relaxations by the learned potential": 132, "constitutions ranked by DFT": 1, "forms that DFT began to relax": 1}, "its_clusters_with_outer_waters": [{"hydrogen_bonds_given_to_the_outer_waters": 0, "hydrogen_bonds_taken_from_them": 6, "ωB97M-V_charge_on_them_e": -0.44, "ωB97M-V_chemical_potential_less_that_with_no_outer_waters_kJ_per_mol": -21.5}, {"hydrogen_bonds_given_to_the_outer_waters": 0, "hydrogen_bonds_taken_from_them": 6, "ωB97M-V_charge_on_them_e": -0.46, "ωB97M-V_chemical_potential_less_that_with_no_outer_waters_kJ_per_mol": -17.7}, {"hydrogen_bonds_given_to_the_outer_waters": 0, "hydrogen_bonds_taken_from_them": 5, "ωB97M-V_charge_on_them_e": -0.42, "ωB97M-V_chemical_potential_less_that_with_no_outer_waters_kJ_per_mol": -10.9}]}, {"species": "[Al(C₂H₄NO₂)(H₂O)₄]²⁺", "spin": "singlet", "coordination_number": 6, "shape": "octahedral", "opposite_each_other": ["H₂O and H₂O", "H₂O and amine N of C₂H₄NO₂", "H₂O and carboxyl O of C₂H₄NO₂"], "bonds_to_the_centre": [{"donor": "carboxyl O of C₂H₄NO₂", "B3LYP-D4_lengths_Å": [1.842], "ωB97M-V_bond_orders": [0.45]}, {"donor": "amine N of C₂H₄NO₂", "B3LYP-D4_lengths_Å": [2.006], "ωB97M-V_bond_orders": [0.37]}, {"donor": "H₂O", "B3LYP-D4_lengths_Å": [1.918, 1.919, 1.931, 1.934], "ωB97M-V_bond_orders": [0.37, 0.37, 0.36, 0.36]}], "ωB97M-V_charges_e": {"Al": 1.53, "C₂H₄NO₂": -0.43, "H₂O, on average": 0.23}, "most_positive_proton": {"on": "O", "ωB97M-V_charge_e": 0.46, "B3LYP-D4_bond_length_Å": 0.973}, "ωB97M-V_levels_eV": {"highest filled": -10.554, "lowest empty": 0.304}, "ωB97M-V_dipole_D": 22.75, "ωB97M-V_SMD_solvation_energy_kJ_per_mol": -1065.5, "CCSD_T1_diagnostic": 0.0117, "B3LYP-D4_zero_point_energy_kJ_per_mol": 454.6, "symmetry_number": 1, "searched": {"relaxations by the learned potential": 704, "constitutions ranked by DFT": 76, "forms that DFT began to relax": 20}, "other_forms": [{"form": "[Al(C₂H₅NO₂)(OH)(H₂O)₄]²⁺", "spin": "singlet", "shape": "octahedral", "donors": {"carboxyl O of C₂H₅NO₂": 1, "H₂O": 4, "OH": 1}, "the_ligands'_movable_protons_are_on": {"amine N": 1}, "free_energy_above_it_with_no_outer_waters_kJ_per_mol": {"ωB97M-V": 2.6, "PBE0-D3(BJ)": 2.8, "r²SCAN-D4": -6.5, "LC-ωPBE-D3(BJ)": 7.8}}, {"form": "[Al(C₂H₅NO₂)(OH)(H₂O)₃]²⁺", "spin": "singlet", "shape": "trigonal bipyramidal", "donors": {"carboxyl O of C₂H₅NO₂": 1, "OH": 1, "H₂O": 3}, "the_ligands'_movable_protons_are_on": {"amine N": 1}, "free_energy_above_it_with_no_outer_waters_kJ_per_mol": {"ωB97M-V": 22.5, "PBE0-D3(BJ)": 19.5, "r²SCAN-D4": 16.0, "LC-ωPBE-D3(BJ)": 25.1}}], "B3LYP-D4_harmonic_wavenumbers_cm⁻¹": "68 77 96 119 127 157 168 181 207 227 231 239 254 277 285 307 323 345 345 366 397 462 508 517 522 544 600 661 703 711 728 734 761 936 949 1058 1142 1170 1320 1337 1367 1420 1582 1595 1600 1604 1606 1701 3092 3156 3475 3534 3725 3727 3730 3733 3794 3799 3802 3803", "B3LYP-D4_atoms_Å": "Al 0.000 0.000 0.000; N 0.605 1.736 0.801; C -0.353 2.799 0.406; C -1.250 2.308 -0.726; O -1.170 1.034 -0.977; O -2.000 3.079 -1.320; H 1.542 1.972 0.461; H 0.682 1.695 1.821; H 0.165 3.716 0.096; H -1.003 3.048 1.257; O 1.252 -0.981 1.071; O -0.637 -1.635 -0.775; O -1.303 -0.221 1.412; O 1.314 0.114 -1.411; H 1.423 -1.921 0.885; H 2.074 -0.602 1.428; H -1.164 -2.274 -0.265; H -0.112 -2.134 -1.424; H -2.250 -0.122 1.215; H -1.213 -0.916 2.086; H 2.029 -0.539 -1.502; H 1.034 0.371 -2.306", "forms_compared_with_outer_waters": {"about": "Each is from its own search, and as DFT left it. Their free energies are by ωB97M-V and B3LYP-D4's vibrations, since the learned potential's were in doubt here.", "forms": [{"form": "[Al(C₂H₄NO₂)(H₂O)₄]²⁺", "spin": "singlet", "shape": "octahedral", "donors": {"amine N of C₂H₄NO₂": 1, "carboxyl O of C₂H₄NO₂": 1, "H₂O": 4}, "free_energy_kJ_per_mol": 0}, {"form": "[Al(C₂H₅NO₂)(OH)(H₂O)₄]²⁺", "spin": "singlet", "shape": "octahedral", "donors": {"carboxyl O of C₂H₅NO₂": 1, "H₂O": 4, "OH": 1}, "the_ligands'_movable_protons_are_on": {"amine N": 1}, "free_energy_kJ_per_mol": 12}]}, "its_clusters_with_outer_waters": [{"hydrogen_bonds_given_to_the_outer_waters": 9, "hydrogen_bonds_taken_from_them": 3, "ωB97M-V_charge_on_them_e": 0.62, "B3LYP-D4_bonds_to_the_centre_Å": {"carboxyl O of C₂H₄NO₂": [1.88], "amine N of C₂H₄NO₂": [2.03], "H₂O": [1.872, 1.892, 1.918, 1.958]}, "ωB97M-V_chemical_potential_less_that_with_no_outer_waters_kJ_per_mol": -70.5}], "the_first_cluster's_B3LYP-D4_atoms_Å": "Al 0.000 0.000 0.000; N 0.588 1.828 0.659; C -0.401 2.854 0.272; C -1.387 2.275 -0.730; O -1.353 0.988 -0.854; O -2.164 3.001 -1.358; H 1.504 2.062 0.254; H 0.718 1.824 1.674; H 0.078 3.743 -0.160; H -0.981 3.178 1.148; O 1.490 -0.774 0.828; O -0.704 -1.614 -0.692; O -1.058 -0.250 1.580; O 1.088 0.175 -1.618; H 1.695 -1.745 0.695; H 1.823 -0.507 1.735; H -0.768 -2.443 -0.139; H -0.583 -1.880 -1.644; H -2.051 -0.330 1.458; H -0.787 -0.988 2.188; H 1.628 -0.638 -1.816; H 0.579 0.365 -2.458; O -0.297 0.435 -3.888; H -1.178 0.898 -3.861; H 0.162 0.770 -4.673; O 2.014 -3.328 0.360; H 2.177 -3.133 -0.591; H 1.109 -3.702 0.404; O -3.648 -0.366 -1.545; H -3.405 -1.230 -1.910; H -2.790 0.103 -1.421; O 2.220 -2.224 -2.194; H 1.423 -2.444 -2.728; H 2.976 -2.303 -2.796; O -2.718 1.651 -3.730; H -3.313 0.934 -3.454; H -2.608 2.185 -2.908; O -3.674 -0.452 1.220; H -4.035 -1.280 1.573; H -3.789 -0.512 0.240; O -0.707 -3.777 0.825; H -0.747 -3.406 1.740; H -1.395 -4.456 0.762; O -0.407 -2.375 3.130; H -0.867 -2.501 3.974; H 0.541 -2.603 3.292; O -0.311 -2.219 -3.262; H -0.918 -2.802 -3.741; H -0.389 -1.322 -3.670; O 2.972 2.268 -1.196; H 3.823 1.893 -0.923; H 2.445 1.499 -1.492; O 2.274 -3.007 3.214; H 2.643 -3.725 3.749; H 2.423 -3.256 2.280; O 2.385 -0.265 3.243; H 3.272 0.125 3.254; H 2.513 -1.221 3.434"}], "run_times": ["a search by a learned potential (OrbMol-v2, with a cheap continuum), with single points by B3LYP-D4 in C-PCM water in PySCF, 5 runs (3 to 25 atoms): 18 to 674 s each on 8 vCPUs (AMD EPYC, Intel Xeon).", "relaxation of the likeliest forms by B3LYP-D4 in C-PCM water, in PySCF, 4 runs (19 to 25 atoms): 181 to 710 s each on 8 vCPUs (AMD EPYC, Intel Xeon).", "a search by a learned potential (OrbMol-v2, with a cheap continuum), with single points and forces by B3LYP-D4 in C-PCM water in PySCF, 3 runs (22 to 25 atoms): 209 to 559 s each on 8 vCPUs (AMD EPYC, Intel Xeon).", "relaxation of the likeliest forms by B3LYP-D4 in C-PCM water, in PySCF, 2 runs (3 to 9 atoms): 17 to 30 s each on 4 vCPUs (AMD EPYC).", "vibrations by B3LYP-D4 in C-PCM water, in PySCF, 2 runs (3 to 9 atoms): 5 to 64 s each on 4 vCPUs (AMD EPYC, Intel Xeon).", "def2-TZVPD single points in PySCF, in four functionals in SMD water, and in ωB97M-V also in C-PCM and a vacuum, 10 runs (3 to 25 atoms): 11 to 815 s each on 4 vCPUs (AMD EPYC, Intel Xeon).", "vibrations by B3LYP-D4 in C-PCM water, in PySCF, 4 runs (19 to 25 atoms): 289 to 635 s each on 16 vCPUs (AMD EPYC, Intel Xeon).", "a search of outer waters by a learned potential (OrbMol-v2, with a cheap continuum), 8 runs (45 to 61 atoms): 710 to 1,170 s each on 32 vCPUs (AMD EPYC, Intel Xeon).", "relaxation with outer waters by B3LYP-D4 in C-PCM water, in PySCF, 8 runs (45 to 61 atoms): 525 to 1,426 s each on 16 vCPUs (AMD EPYC, Intel Xeon).", "vibrations with outer waters by B3LYP-D4 in C-PCM water, in PySCF, 15 runs (45 to 61 atoms): 1,414 to 2,334 s each on 32 vCPUs (AMD EPYC).", "def2-TZVPD single points in PySCF, in three functionals in SMD water, 6 runs (45 to 55 atoms): 602 to 2,255 s each on 16 vCPUs (AMD EPYC).", "def2-TZVPD single points in PySCF, in three functionals in SMD water, 2 runs (58 to 61 atoms): 710 to 1,178 s each on 32 vCPUs (AMD EPYC)."]}